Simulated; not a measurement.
{"formula": "LaMg2SnSi", "space_group": "I4mm", "property": "plasma frequency and Fermi velocity", "method": {"name": "r²SCAN", "program": "The DFT code and BoltzTraP2 26.3.1", "known_error": "In our tests on 28 metals, its plasma frequencies missed the measured ones by 13% in the median and were mostly too high, most of all in the magnets Fe and FeSn, at 1.7 and 2.6 times the measured."}, "notes": ["BoltzTraP2 interpolated the bands from 380 irreducible k-points. The sums over the Fermi surface are at 300 K, without spin–orbit coupling. The plasma frequency is Drude's, unscreened. All electrons are taken to have one mean free path λ, which isn't calculated. Correlations that make electrons heavier are left out."], "values": {"plasma_frequency_eV": 4.42, "rms_fermi_velocity_1e5_m_per_s": 6.17, "resistivity_times_mean_free_path_1e-16_ohm_m2": 16.2, "lowest_plasma_frequency_eV": 3.38, "highest_plasma_frequency_eV": 5.99, "resistivity_times_mean_free_path_along_best_axis_1e-16_ohm_m2": 9.49, "resistivity_times_mean_free_path_along_worst_axis_1e-16_ohm_m2": 25.2}, "structure": {"cell": {"a": 4.459, "c": 12.142}, "sites": [["La", "2a", 0, 0, 0], ["Mg", "4b", 0, 0.5, 0.2367], ["Sn", "2a", 0, 0, 0.3882], ["Si", "2a", 0, 0, 0.6074]], "relaxed_in": "r²SCAN", "starting_structure": "a calculated one from the Open Quantum Materials Database"}, "ground_state": {"method": "r²SCAN", "program": "dft", "energy_above_hull_meV_per_atom": 56, "magnetic_order": "none"}, "notes_on_the_results": {"notes": ["The plasma frequency is 3.38 eV in the ab plane and 5.99 along c, with a root mean square of 4.42. On their own k-mesh, these sums have 0.47 states per eV and atom at the Fermi level.", "The resistivity times λ is 25.2 × 10⁻¹⁶ Ω m² in the ab plane and 9.49 along c, with a harmonic mean of 16.2."]}, "run_times": {"this_property": ["r²SCAN single point with band energies, 4 runs (5 atoms, 400 k-points): from 13 s (bands at 87 k-points) to 27 s (bands at 320 k-points) on 4 vCPUs (AMD EPYC), summing to 81 s.", "r²SCAN single point with band energies (5 atoms, 400 k-points, bands at 380 k-points): 8 s on 16 vCPUs (AMD EPYC).", "BoltzTraP2, band interpolation and Boltzmann transport, 3 runs (5 atoms, 4 bands): from 6 s (87 irreducible k-points) to 7 s (161 irreducible k-points) on 4 vCPUs (Intel Xeon), summing to 19 s.", "Together these used 8.8 vCPU-minutes."]}}